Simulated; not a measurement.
{"formula": "CsPbAsO4", "space_group": "P2_1/m", "property": "point defect", "of": {"defect": "Cs vacancy"}, "method": {"name": "r²SCAN supercell at one k-point, searched from several starting structures in PBEsol, corrected for its size, and set against HSE06's band edges", "program": "VASP 6.6.1, with our DFT code for the band edges and the permittivity, and pydefect 0.10.1 for the correction"}, "notes": ["Charges from +3 to −1 were calculated, in a supercell of 56 atoms whose images lie 10.3 Å apart. There, at one mean-value k-point, away from Γ, VASP relaxed 13 defect structures with PBEsol, and then, with r²SCAN, the best at each charge that the defect held. A relaxation stops, often at its first step in the second functional, once it is predicted to gain under 4 meV more in the first or 8 meV in the second, and that gain is counted. One that runs out of steps may have up to 50 meV left. The size correction (after Kumagai and Oba) uses a static permittivity of 6.4 to 10.9 by axis.", "The band edges are HSE06's, by our DFT code, 4.7 eV apart. Aligned by the mean electrostatic potential, HSE06's valence-band top lies 0.54 eV below r²SCAN's, and its conduction-band bottom 0.23 eV above r²SCAN's, whose gap is 3.97 eV with the supercell's settings. These values leave out spin–orbit coupling, which narrows the ground state's gap by 0.23 eV. Unless it is said below, a deep level stays put while those edges move, so its depth changes by that edge's shift.", "The remaining notes are on the crystal's structure and ground state.", "The gap in r²SCAN is typically 20 to 30% too narrow, by our tests.", "With spin–orbit coupling a gap in r²SCAN is usually too narrow, so it needn't be nearer the real one than the gap without."], "caution": "Some of these results are doubtful; see the notes after them.", "values": {"stable_charges": null, "transition_levels": null, "formation_energy_with_fermi_level_at_valence_band_top_eV": null, "formation_energy_with_fermi_level_in_mid_gap_eV": null}, "structure": {"cell": {"a": 6.554, "b": 6.004, "c": 8.106, "beta": 111.72}, "sites": [["Cs", "2e", 0.1963, 0.25, 0.4604], ["Pb", "2e", 0.2837, 0.25, 0.9967], ["As", "2e", 0.7668, 0.25, 0.8188], ["O", "2e", 0.9143, 0.25, 0.6882], ["O", "2e", 0.9483, 0.25, 0.0346], ["O", "4f", 0.3977, 0.5214, 0.2165]], "relaxed_in": "r²SCAN", "starting_structure": "a calculated one from the Alexandria database"}, "ground_state": {"method": "r²SCAN", "program": "our DFT code", "energy_above_hull_meV_per_atom": 18, "magnetic_order": "none"}, "notes_on_the_results": {"notes": ["The defect's levels aren't settled, since at a charge of +3 and +2 the whole cell rearranged. Started from the same rearrangement, the perfect supercell gains nothing that matters in PBEsol, so the rearrangement is the defect's own, and reaches too far for this cell.", "The study goes on without counting those runs of the defect, so none of the numbers below is settled. That leaves no calculated state at a charge of +3 and +2, though one there may be stable. It may lie far lower, so any formation energy below may be far too high, and any charge beyond those that were calculated is a guess. As the Fermi level rises through the gap, the defect's charge goes from 0 to −1. (0/−1) lies 1.22 eV above the valence-band top and 3.51 eV below the conduction-band bottom: its hole traps itself on and around one Pb (one with 3 O neighbours). That comes from the closed shell's own orbital, counted from the band edge, which avoids the self-interaction that spreads such a carrier. This level moves with that edge, so HSE06's shift is no part of its depth. In our tests a carrier that spreads this far over its neighbours came out 0.2 to 0.3 eV too deep in a cell of the usual size. A missing state could only deepen the acceptor level.", "At a charge of −1, its 8 nearest O (at first 3.06 to 3.27 Å away) move about 0.15 Å outwards. At a charge of 0 the defect has the trapped hole. 32% of its orbital is on one Pb, with 41% in all on three O nearby. The Pb's 3 bonds to O, of 2.39 to 2.45 Å, change by between −0.10 and +0.05 Å.", "Formation energy, not settled: 0.65 eV with the Fermi level in mid-gap (1.80 eV at the valence-band top and −1.71 eV at the conduction-band bottom), under the conditions of growth that favour the defect most, with a chemical potential, counted from the element at 0 K, of −2.88 eV for Cs, in equilibrium with O₂ gas at 1000 K and 1 bar, solid Pb₃(AsO₄)₂ from the Materials Project and solid Cs₅As₃O₁₀ (structure by analogy). Under the conditions that favour it least, it costs 1.05 eV more. Where the energy is below zero, the defect would form until it had moved the Fermi level.", "At a charge of 0 the defect can capture an electron from the conduction-band bottom, which frees 3.51 eV. Its luminescence isn't settled, since its levels aren't, so these numbers are only for information. The atoms then move, by 8.0 amu^½ Å in mass-weighted distance, and give 1.18 eV to phonons, so the emission peaks at 2.33 eV. Of that relaxation, 0.34 eV is the correction for the cell's size, mostly for the ions' polarisation beyond it. The motion and its forces are only those within the cell. By the forces that set off that motion, the phonons' mean energy is 52 meV, and so the Huang–Rhys factor is 23. That makes the band 0.58 eV wide at half its height in the cold, and 0.67 eV at 300 K. The two states' parabolas cross 1.2 eV up, which is the classical barrier to capture without light. Any error in HSE06's gap passes into these energies.", "At a charge of +3, +2 and +1 at least one starting structure didn't settle, or rearranged the whole cell, and is left out. At a charge of +1, r²SCAN's own state would be stable. It is left out, since this method can't put a further hole's energy on the same footing as the trapped first one's, so the defect may well turn positive.", "These further numbers aren't settled. States at a charge of +3 and +2 aren't counted, since the whole cell rearranged. If they are counted, then by r²SCAN's own states, at +3, +2, +1, 0 and −1, without the trapped one, (+3/−1) lies 1.11 eV above the valence-band top, and the uncounted state at a charge of +2 misses being stable by 0.67 eV.", "The remaining notes are on the crystal's structure and ground state.", "The crystal lies 18 meV per atom above another structure of this formula, one built by analogy with a form of CsPbPO₄, in space group Pnma."], "on_the_method": {"known_error": "This sort of defect wasn't checked systematically, but donors' levels deeper than 0.1 eV were 0.4 eV from measured ones on average, and anion vacancies' 0.6 eV; formation energies were 0.5 eV off for Schottky and Frenkel pairs, nearly all in halides, and a like calculation of neutral oxygen vacancies was 0.8 eV off."}}, "run_times": {"this_property": ["Our DFT code, r²SCAN single point (14 atoms, 36 k-points): 9 s on 4 vCPUs (Intel Xeon).", "Our DFT code, HSE06 single point with band energies (14 atoms, 3×3×3 k-mesh, bands at 4 k-points): 77 s on 16 vCPUs (Intel Xeon).", "Our DFT code, r²SCAN single point with band energies (14 atoms, 80 k-points, bands at 4 k-points): 16 s on 4 vCPUs (Intel Xeon).", "Our DFT code, r²SCAN DFPT Γ-point phonons, permittivity and Born charges with their ground state (14 atoms, 36 k-points, further k-points of its own for the field's response): 56 s on 16 vCPUs (Intel Xeon).", "pydefect, finite-size charge corrections, 24 runs: 2 to 3 s each on 4 vCPUs, summing to 53 s.", "Its runs, timed or not, include those on the perfect crystal, and any on an element, but not those behind its hull of competing phases."]}}